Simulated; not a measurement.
{"formula": "Li6Pt2Cu", "space_group": "R-3m", "property": "optical response and colour of a metal", "method": {"name": "r²SCAN", "program": "dft", "known_error": "In our tests on 21 metals, its reflectance near 633 nm missed the measured one by 4 percentage points in the median, but by 19 to 28 in copper, TiN and AuAl₂, and in an earlier test by 38 in VN."}, "notes": ["The spectrum is that of independent particles, without local fields or spin–orbit coupling. The free electrons' damping isn't calculated, but taken as 0.1 eV. The transitions between bands are smeared by 0.1 eV, and their lifetimes, which would smooth peaks and dips, are left out.", "The lowest plasmon is taken as the first energy at which ε₁ rises through zero with an ε₂ under 2, or under 5 if that zero is sharp. The strongest peak of energy loss can lie far higher."], "values": {"unscreened_plasma_energy_of_free_electrons_eV": 5.78, "least_unscreened_plasma_energy_over_polarisations_eV": 4.55, "polarisation_of_plasmon_and_onset": "along c", "lowest_plasmon_eV": 7.57, "interband_onset_eV": null, "reflectance_percent": {"450 nm": 55, "550 nm": 49, "633 nm": 45, "650 nm": 46}, "permittivity_at_633_nm": {"ε1": -3.9, "ε2": 7.7}, "dip_in_reflectance": {"wavelength_nm": 610, "reflectance_percent": 44}, "interband_ε2": {"0.5 eV": 33, "0.75 eV": 13, "1 eV": 9.3, "1.25 eV": 14, "1.5 eV": 9.9, "2 eV": 7.1, "3 eV": 11, "5 eV": 3.0}, "plasmonic_quality_−ε1/ε2_at_633_nm": 0.51, "colour_CIELAB": {"L*": 75, "a*": -3, "b*": -7, "C*": 7}, "sunlight_absorbed_by_an_opaque_piece_percent": 38, "daylight_through_a_10_nm_film_percent": 36, "width_of_hyperbolic_range_eV": 0.0, "absorption_of_a_small_sphere_in_water_um2_per_um3": {"400 to 700 nm": 18, "700 to 1350 nm": 8.8}, "mean_interband_ε2_from_800_to_2500_nm": 14}, "structure": {"cell": {"a": 7.317, "c": 7.738}, "sites": [["Li", "18f", 0.3315, 0, 0], ["Pt", "6c", 0, 0, 0.1743], ["Cu", "3b", 0, 0, 0.5]], "relaxed_in": "r²SCAN", "starting_structure": "a calculated one from the Alexandria database"}, "ground_state": {"method": "r²SCAN", "program": "dft", "energy_above_hull_meV_per_atom": 0, "magnetic_order": "none"}, "notes_on_the_results": {"notes": ["A reflectance is a flat surface's at normal incidence, and the colour is that of its mirror reflection in daylight. They and ε are means over polarisations. The film is free-standing, and the sunlight is AM1.5G. The sphere is far smaller than the wavelength, and a value for a range is a mean over photon energy. The dip is the lowest clear local minimum from 390 to 750 nm, and its place is only rough.", "The crystal is so anisotropic that the film is calculated from the whole tensor of ε, and not from its mean. The film's value is the daylight that passes through flat grains which are much wider than the wavelength, averaged over all their orientations, for unpolarised light that falls face on. A single crystal 10 nm thick would pass 33 to 42%, depending on its orientation. A film whose grains are far smaller than its thickness would pass 37%, by Bruggeman's effective medium. We haven't tested either model of the grains against a measured film, and grains of a size between them can give a value outside both.", "The free electrons' plasma energy is 5.78 eV (4.6 across c and 7.7 along c). The plasmon is given for light polarised along c, where the crystal conducts best. With the transitions between bands, the lowest plasmon lies at 7.57 eV, where that polarisation's ε₁ rises through zero and ε₂, with the free electrons' part, is 0.84. By axis, the lowest plasmons are: 7.23 eV (a zero at 1.84 eV is too damped) across c and 7.57 eV along c.", "Up to 8 eV, the mean ε₂ of the transitions between bands has local peaks of 14 at 1.3 eV and 12 at 2.6 eV. For light polarised along c, the ε₂ of the transitions between bands is already over 1 at 0.3 eV, the lowest energy that is looked at, so no onset is given. A clear window, in which it stays under 1 just above the plasmon, is looked for only where the plasmon lies under 5 eV.", "At 633 nm, by axis, ε is 2.2 + 6.1i across c and −16 + 11i along c. Depending on the polarisation, it reflects 28% across c and 77% along c, a contrast of 49 points.", "Between 0.5 and 5 eV, a small sphere of it in water absorbs with its most prominent peak at 1.77 eV, where its cross-section for each volume is 19 μm² per μm³ and ε is −1.3 + 6.9i for the polarisation that absorbs most. By 5 eV that cross-section has risen further, to 166. The sphere's plasmon needs ε₁ near −3.5 and a small ε₂.", "From 1.84 eV to 2.89 eV, ε₁ is negative for one polarisation and positive for another, and that is the widest of several such stretches. But to count as hyperbolic it has to be larger in size than ε₂ in both, and no such range is 0.05 eV wide. Within that stretch it comes nearest at 2.20 eV, where ε is 7.1 + 8.2i across c and −13 + 8.6i along c."]}, "run_times": {"this_property": ["r²SCAN single point with independent-particle optics (9 atoms, 540 k-points, 86 bands, k·p interpolation between the k-points): 60 s on 4 vCPUs (Intel Xeon)."]}}